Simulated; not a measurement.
{"formula": "TlFeS2", "space_group": "C2/m", "property": "relaxed structure and formation energy", "method": {"name": "r²SCAN", "program": "our DFT code", "known_error": "On compounds other than oxides and halides in our tests, it missed measured formation enthalpies by 0.06 eV per atom and volumes by 1.6% on average. Its competing phases and elements may have used one too. Put on one zero, their energies agreed within 0.13 meV per atom in nine of ten, but about one magnetic run in fifty ended in another state."}, "notes": ["The values with spin–orbit coupling rest on a further run, with no atom moved and the spins started along c. All the others leave it out. In our tests on six compounds, our DFT code and VASP differed by 0.01 eV per atom on average in the coupling's effect on the formation energy.", "The hull is built from a list of measured and predicted phases of these elements, in the same method. Most of those were relaxed by a learned potential and then loosely by DFT, which in a few left the potential's cell as it was.", "In our tests the cohesive energies of 22 transition metals missed by 0.4 eV per atom on average, and a compound carries its elements' errors in proportion.", "Without spin–orbit coupling, which lowers free atoms of Tl, Pb, Bi and Po, the cohesive energy is too high.", "A label such as S1 counts that element's sites, in the structure's order.", "Its gap is called direct or indirect in the zone of the magnetic cell, which is twice as large as the crystal's primitive cell and folds its bands.", "r²SCAN can choose the wrong magnetic order, or give one to a crystal that really has none."], "caution": "Some of these results are doubtful; see the notes after them.", "structure": {"cell": {"a": 11.929, "b": 5.364, "c": 6.953, "beta": 118.03}, "sites": [["Tl", "4i", 0.1777, 0, 0.6458], ["Fe", "4g", 0, 0.2498, 0], ["S", "4i", 0.166, 0, 0.0832], ["S", "4i", 0.4619, 0, 0.7215]], "relaxed_in": "r²SCAN", "before_relaxation": {"source": "a measured one from the Crystallography Open Database", "space_group": "C2/m", "cell": {"a": 11.68, "b": 5.32, "c": 6.841, "beta": 116.92}, "sites": [["Tl", "4i", 0.175, 0, 0.641], ["Fe", "4g", 0, 0.246, 0], ["S", "4i", 0.176, 0, 0.092], ["S", "4i", 0.46, 0, 0.701]]}}, "values": {"formation_energy_eV_per_atom": -0.581, "energy_above_hull_meV_per_atom": 0, "cohesive_energy_eV_per_atom": 3.74, "band_gap_eV": 1.22, "gap_is_direct": false, "least_direct_gap_eV": 1.4, "density_g_per_cm3": 5.49, "volume_Å3_per_atom": 24.54, "magnetic_order": "antiferromagnetic", "kind_of_order_is_decided_in_this_method": true, "net_moment_μB_per_formula_unit": 0.0, "formation_energy_with_spin_orbit_eV_per_atom": -0.54, "band_gap_with_spin_orbit_eV": 1.2, "dimensions_of_bonding": 3, "is_polar": false, "nearest_neighbours_Å": {"Fe–S": 2.22, "Tl–S": 3.11}, "neighbours": {"Tl": "6 S at 3.11 to 3.53 Å, 2 Fe at 3.71 Å and 1 Tl at 3.74 Å [3 more S at 3.85 to 3.92 Å]", "Fe": "4 S (2 at 2.22 and 2 at 2.23 Å) and 2 Fe at 2.68 Å [FeS₄ tetrahedron, angles 106 to 112°]", "S1": "2 Fe at 2.23 Å (74° apart) and 3 Tl (1 at 3.11 and 2 at 3.30 Å)", "S2": "2 Fe at 2.22 Å (74° apart) and 3 Tl (1 at 3.18 and 2 at 3.53 Å)"}, "lowest_mixture_of_other_formulas": [{"formula": "Tl3Fe2S4", "space_group": "Pnma", "share_of_atoms": 0.75, "formation_energy_eV_per_atom": -0.556, "structure_is_from": "the Materials Project"}, {"formula": "FeS2", "space_group": "Pnnm", "share_of_atoms": 0.25, "formation_energy_eV_per_atom": -0.518, "structure_is_from": "the Materials Project"}], "energy_above_that_mixture_meV_per_atom": -34}, "measured": ["Measured at an unlisted temperature: a = 11.680 Å, b = 5.320 Å, c = 6.841 Å and β = 116.92° (Welz et al., Journal of Physics and Chemistry of Solids, 1989; COD 9011992). The relaxed volume is 3.6% larger. In the measured cell, the relaxed fractional coordinates put every atom within 0.14 Å of its measured place. One Fe atom's 4 nearest S in the measured crystal lie at a mean of 2.29 Å, and in the relaxed one the same atoms lie at a mean of 2.23 Å. Either the calculation or the measurement may be at fault, since published coordinates are often much less sure than the cell.", "The measured magnetic order is antiferromagnetic, collinear, by magnetic susceptibility, on a single crystal, at low temperature (Seidov et al., Physical Review B, 2001).", "The measured ordered moment of its Fe atoms is 1.85 μB (quoted by Li et al., Physical Review B, 2021).", "The measured Néel temperature is 196 K, by magnetic susceptibility, on a single crystal (Seidov et al., Physical Review B, 2001).", "The measured direction of the moments is perpendicular to the 5.32 Å axis, by magnetic susceptibility, on a single crystal (Seidov et al., Physical Review B, 2001).", "A real order can be non-collinear, or repeat over a longer distance than any of the few arrangements that are calculated.", "An ordered moment that is measured by neutrons includes the orbital part, and in an antiferromagnet is lowered by zero-point fluctuations of the spins, while a calculated one is the spin within a sphere.", "Measured on TlFeS2 (raguinite): density 6.33 g/cm³ (from X-ray cell).", "Measured on TlFeS2 (raguinite): density 6.4 g/cm³.", "Measured: volume 23.69 Å³/atom (diffraction)."], "notes_on_the_results": {"notes": ["DFT reaches this structure both by itself and after a learned potential has taken the relaxation's first steps. No distortion of lower symmetry was looked for, except any that an order of spins or orbitals brings, so the crystal may be unstable against one.", "Through its 6 S, Tl shares edges with 6 Tl and 2 Fe, and corners with 8 Fe. Through its 4 S, Fe shares edges with 2 Tl and 2 Fe, and corners with 8 Tl.", "The formation energy is relative to hcp Tl, ferromagnetic bcc Fe and orthorhombic S₈.", "The FeS₂ in the mixture lies 11 meV per atom below its usual form, which is in space group Pa-3 (COD 7700358).", "Another structure of this formula, one from the Materials Project in space group I-4m2, lies 50 meV per atom above the crystal.", "The relaxed crystal is itself among the listed phases, one from the Materials Project, and the Materials Project or the COD lists a sample in its space group.", "Without a U, the gap in r²SCAN of a compound with moments on an open d shell can be several times too narrow."]}, "run_times": {"relaxation_and_ground_state": ["Our DFT code, r²SCAN single point, 4 runs (8 atoms): from 10 s to 19 s (both of those: 60 k-points, spin-polarised) on 4 vCPUs (AMD EPYC), summing to 51 s.", "Our DFT code, r²SCAN single point, 23 runs (spin-polarised, light settings): from 8 s to 25 s (both of those: 16 atoms, 120 k-points) on 16 vCPUs (AMD EPYC), summing to 4.8 min.", "Our DFT code, r²SCAN relaxation, 9 runs (spin-polarised): from 13 s (16 atoms, 98 k-points, 2 steps) to 48 s (16 atoms, 112 k-points, 9 steps) on 16 vCPUs (AMD EPYC), summing to 4.1 min.", "Our DFT code, r²SCAN single point with band energies, 3 runs (16 atoms, spin-polarised): from 9 s (25 k-points, bands at 11 k-points) to 19 s (98 k-points, bands at 64 k-points) on 16 vCPUs (AMD EPYC), summing to 44 s.", "Our DFT code, r²SCAN+SOC single point with band energies (16 atoms, 25 k-points, bands at 11 k-points): 90 s on 16 vCPUs (AMD EPYC).", "Together these used 3.0 vCPU-hours."]}}